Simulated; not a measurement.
{"formula": "CaAgTeBr", "space_group": "R-3m", "property": "refractive index and optical absorption", "method": {"name": "r²SCAN+rVV10 by independent particles, moved to HSE06's gap, without excitons, local fields, phonons or spin–orbit coupling", "program": "dft", "known_error": "In our tests on 54 crystals with direct gaps over 1.2 eV, it missed the refractive index measured below the gap by 3% on average, while Abbe numbers were about a quarter too high, and absorption near the edge was often only half the measured."}, "notes": ["Local fields would lower the index and the absorption most for light polarised perpendicular to its layers. In our tests on four layered semiconductors, that index less the one within the layers was 0.2 to 0.6 too high, so a large birefringence may be half the real one, and a small one many times too small or of the wrong sign. If p, d or f levels of Te form a band edge, spin–orbit coupling mixes them, which can shrink the spread between polarisations.", "The onsets share the error of HSE06's gap. In our tests on 80 compounds of Cu or Ag, HSE06 missed the measured gap by 0.35 eV on average, and was usually too narrow.", "The remaining notes are on the crystal's structure and ground state.", "r²SCAN+rVV10 puts Cu's and Ag's filled d levels too high, so such a compound's gap is typically 0.6 to 1.1 eV too narrow, and can close.", "With spin–orbit coupling a gap in r²SCAN+rVV10 is usually too narrow, so it needn't be nearer the real one than the gap without."], "caution": "Some of these results are doubtful; see the notes after them.", "values": {"refractive_index_at_long_wavelengths": 2.37, "electronic_permittivity": 5.64, "refractive_index_at_589_nm": 2.56, "refractive_index_at_589_nm_by_polarisation": {"across c": 2.55, "along c": 2.58}, "birefringence_at_long_wavelengths": 0.032, "birefringence_at_589_nm": 0.032, "abbe_number": null, "onset_of_direct_absorption_at_1_per_μm_eV": 2.67, "onset_above_band_gap_eV": 0.08, "onset_of_direct_absorption_at_10_per_μm_eV": 3.57, "direct_absorption_at_589_nm_per_μm": 0, "efficiency_of_an_ideal_solar_cell_0.5_μm_thick_by_direct_absorption_percent": 8.8}, "structure": {"cell": {"a": 4.47, "c": 40.313}, "sites": [["Ag", "6c", 0, 0, 0.1862], ["Ca", "6c", 0, 0, 0.4043], ["Te", "6c", 0, 0, 0.1158], ["Br", "6c", 0, 0, 0.2973]], "relaxed_in": "r²SCAN+rVV10", "starting_structure": "a calculated one from the Alexandria database"}, "ground_state": {"method": "r²SCAN+rVV10", "program": "dft", "energy_above_hull_meV_per_atom": 30, "magnetic_order": "none"}, "notes_on_the_results": {"notes": ["Every transition is moved up by 0.39 eV, which makes the least direct gap 2.59 eV, as in HSE06. That is also its band gap.", "The transition across r²SCAN+rVV10's least direct gap, at Γ, is allowed: its Kane energy 2|p|²/m is 2.67 eV, as a mean over polarisations (4.0 across c and 0.00 along c). That is summed over the 2 transitions within about 0.03 eV of the lowest.", "Some polarisation reaches 1 per μm at 2.63 eV, and at 3.00 eV all of them do, a spread of 0.37 eV. By axis, it is first reached at 2.63 eV across c and 3.00 eV along c.", "Up to 10 eV, the mean ε₂, smoothed by 0.1 eV, has peaks of 8.3 at 3.9 eV, 9.0 at 5.0 eV, 9.2 at 5.6 eV and 5.3 at 8.0 eV.", "The mean index rises by 0.1880 from 656 to 486 nm, for an Abbe number of 8.3, which doesn't count, since the crystal absorbs at or near those wavelengths.", "Sunlight (AM1.5G) offers 5.2 mA/cm² above the band gap of 2.59 eV, of which a film 500 nm thick on a mirror, with no reflection at its front, absorbs 4.2. With only the radiative loss of a perfect absorber with that gap, a film's efficiency would be 8.8%.", "Spin–orbit coupling, which is left out, narrows the least direct gap by 0.25 eV, and may move the onsets by as much."]}, "run_times": {"this_property": ["HSE06 single point with band energies (8 atoms, 49 k-points, bands at 3 k-points): 42 s on 16 vCPUs (Intel Xeon).", "r²SCAN+rVV10 single point with independent-particle optics (8 atoms, 100 k-points, 104 bands, k·p interpolation between the k-points): 41 s on 4 vCPUs (Intel Xeon).", "r²SCAN+rVV10 single point with independent-particle optics (8 atoms, 100 k-points, 1 k-point for the optics, 26 empty bands): 25 s on 4 vCPUs (Intel Xeon).", "Together these used 16 vCPU-minutes."]}}